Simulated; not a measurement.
{"formula": "LaCo2Sb2", "space_group": "P4/nmm", "property": "magnetocrystalline anisotropy and orbital moments", "method": {"name": "r²SCAN with spin–orbit coupling, in the projected form, by second variation, summed by tetrahedra", "program": "dft", "known_error": "On 20 ferromagnetic metals in our tests, given their measured structures and orders, it had the measured easy direction for 16 and the anisotropy constant within a factor of two for 10, but another order can reverse its sign. r²SCAN has no unique form for spins that can tilt. On 60 random magnets with small cells, in the DFT code but with smearing, older PAW data and coarser k-meshes, the spin–orbit part in its multicollinear form, which we trust less, differed from the projected form's by a median of 21%, and had the other sign for 6. In the projected form, second variation came within 10% of self-consistent runs for 56 of the 58 of those that had both."}, "notes": ["The anisotropy is for 0 K, and includes the dipolar energy. We haven't tested the orbital moments against measurements.", "An element's sites are numbered as they come in the structure.", "The remaining notes are on the crystal's structure and ground state.", "r²SCAN puts the magnetic metals Cr, Fe and Co too low in energy beside many of their compounds, so one that has been made can seem unstable, most of all where that element is among its competing phases.", "r²SCAN can give a metal moments that are too large, or that the real one lacks, and can choose the wrong order."], "caution": "Some of these results are doubtful; see the notes after them.", "structure": {"origin_choice": 2, "cell": {"a": 4.475, "c": 9.945}, "sites": [["La", "2c", 0.25, 0.25, 0.2418], ["Co", "2a", 0.75, 0.25, 0], ["Co", "2c", 0.25, 0.25, 0.6166], ["Sb", "2b", 0.75, 0.25, 0.5], ["Sb", "2c", 0.25, 0.25, 0.8708]], "relaxed_in": "r²SCAN", "starting_structure": "a calculated one from the Open Quantum Materials Database"}, "values": {"anisotropy_constant_MJ_per_m3": -0.13, "anisotropy_energy_meV_per_magnetic_atom": -0.078, "easy_plane_at_right_angles_to": "c", "direction_is_clear_of_the_k_point_error": true, "spin_magnetisation_T": 0.09, "orbital_moments_μB": {"spins along c": {"La": -0.005, "Co1": 0.075, "Co2": 0.01}, "spins along a": {"La": -0.01, "Co1": 0.071, "Co2": 0.015}}}, "ground_state": {"method": "r²SCAN", "program": "dft", "energy_above_hull_meV_per_atom": 152, "magnetic_order": "ferromagnetic", "kind_of_order_is_decided_in_this_method": false}, "notes_on_the_results": {"notes": ["Spin–orbit coupling is added to the collinear state by second variation. In r²SCAN the spin moments within atomic spheres are La −0.04, Co1 1.14, Co2 −0.19 μB.", "The spins lie in the plane at right angles to c. Along c they cost 0.078 meV per magnetic atom more, so K = −0.125 MJ/m³, to within about 0.052 from the k-points and how they are summed.", "In meV per magnetic atom, the energy along a less that along c is made of −0.085 from spin–orbit coupling in second variation with smearing, +0.017 from removing the smearing and −0.010 from the dipolar fields between the atoms (without a sample's shape). Half the change in each element's spin–orbit energy is La −0.024, Co −0.267, Sb +0.208. That splits what two elements cause together equally between them, and would add up to the first part if second order were exact.", "Orbital moments are means over a site's atoms, projected on orthogonalised (Löwdin) atomic orbitals, in second variation, and positive where parallel to the atom's spin.", "The anisotropy field 2|K|/M would be 3.33 T, but no field, magnetic hardness or energy product is given as a value where μ₀M is under 0.2 T.", "The elements' parts nearly cancel, so second variation may be far off a self-consistent result.", "The dipolar part is summed over the spin density of the run without spin–orbit coupling. It leaves out each atom's field on itself, taking an atom to be all the points that lie nearest to it.", "In its projected form, r²SCAN sees the spin density only along the direction that is being tested, so a tilt of the spins away from that direction has no exchange field.", "The finest k-mesh has 1,728 points. The directions' energies are summed on it by tetrahedra, which have no smearing but converge more slowly with the k-mesh. The density, the spin and orbital moments and the elements' shares have a Gaussian smearing of 0.1 eV. The PAW data and the cutoff, of 561 eV, are the defaults of the DFT code.", "The remaining notes are on the crystal's structure and ground state.", "The magnetic order is undecided, since the lowest states are too close to rank with confidence."]}, "run_times": {"this_property": ["r²SCAN single point (10 atoms, 216 k-points, spin-polarised): 21 s on 4 vCPUs (Intel Xeon).", "NumPy and SciPy, dipolar sum over the spin density: 5 s on 4 vCPUs (Intel Xeon).", "r²SCAN single point with force-theorem magnetic anisotropy, continued from the converged state (10 atoms, 216 k-points, 1,728-point k-mesh for the non-self-consistent bands, spin-polarised): 2.9 min on 4 vCPUs (Intel Xeon).", "Together these used 13 vCPU-minutes."]}}